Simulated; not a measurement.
{"formula": "YbAgAuSi2", "space_group": "I-4m2", "property": "relaxed structure and formation energy", "method": {"name": "r²SCAN", "program": "our DFT code", "known_error": "On alloys and other crystals with few anions or none in our tests, it missed measured formation enthalpies by 0.05 eV per atom and volumes by 1.5% on average. Its competing phases and elements may have used any of our builds. Put on one zero, their energies agreed within 0.13 meV per atom in nine of ten, but about one magnetic run in fifty ended in another state."}, "notes": ["A learned potential took the relaxation's first steps, and DFT finished it. No distortion of lower symmetry was looked for, except any that an order of spins or orbitals brings, so the crystal may be unstable against one.", "The values with spin–orbit coupling rest on a further run, with no atom moved. All the others leave it out. In our tests on six compounds, our DFT code and VASP differed by 0.01 eV per atom on average in the coupling's effect on the formation energy.", "The hull is built from a list of measured and predicted phases of these elements, in the same method. Most of those were relaxed by a learned potential and then loosely by DFT, which in a few left the potential's cell as it was.", "In our tests the cohesive energies of 22 transition metals missed by 0.4 eV per atom on average, and a compound carries its elements' errors in proportion.", "The states at the Fermi level are averaged over about 0.1 eV.", "The formation energy is relative to fcc Yb, fcc Ag, fcc Au and diamond Si.", "Our list of phases has no other structure of this formula, so none was compared.", "r²SCAN binds trivalent Yb too weakly, by about 0.6 eV for each Yb atom beyond its usual error, and divalent YbCl₂ by 0.4, in our tests against measurement. It also puts Yb's filled 4f levels too high, which narrows the gap of a compound of divalent Yb or closes it."], "caution": "Some of these results are doubtful; see the notes after them.", "values": {"formation_energy_eV_per_atom": -0.466, "energy_above_hull_meV_per_atom": 23, "cohesive_energy_eV_per_atom": 4.0, "band_gap_eV": 0.0, "states_at_fermi_level_per_eV_per_atom": 0.42, "unenhanced_sommerfeld_coefficient_mJ_per_K2_per_mol_of_atoms": 0.99, "density_g_per_cm3": 9.63, "volume_Å3_per_atom": 18.42, "magnetic_order": "none", "formation_energy_with_spin_orbit_eV_per_atom": -0.482, "band_gap_with_spin_orbit_eV": 0.0, "states_at_fermi_level_with_spin_orbit_per_eV_per_atom": 0.72, "dimensions_of_bonding": 3, "is_polar": false, "nearest_neighbours_Å": {"Si–Si": 2.28, "Ag–Si": 2.56, "Au–Si": 2.56, "Yb–Si": 3.19}, "neighbours": {"Yb": "8 Si at 3.19 Å, 4 Ag at 3.34 Å and 4 Au at 3.34 Å", "Ag": "4 Si at 2.56 Å, 4 Au at 2.98 Å and 4 Yb at 3.34 Å", "Au": "4 Si at 2.56 Å, 4 Ag at 2.98 Å and 4 Yb at 3.34 Å", "Si": "1 Si at 2.28 Å, 2 Ag at 2.56 Å, 2 Au at 2.56 Å and 4 Yb at 3.19 Å"}, "lowest_mixture_of_other_formulas": [{"formula": "YbAuSi", "space_group": "Imm2", "share_of_atoms": 0.6, "formation_energy_eV_per_atom": -0.814, "structure_is_from": "the Materials Project"}, {"formula": "Ag", "share_of_atoms": 0.2}, {"formula": "Si", "share_of_atoms": 0.2}], "energy_above_that_mixture_meV_per_atom": 23}, "structure": {"cell": {"a": 4.212, "c": 10.382}, "sites": [["Yb", "2a", 0, 0, 0], ["Ag", "2c", 0, 0.5, 0.25], ["Au", "2d", 0, 0.5, 0.75], ["Si", "4e", 0, 0, 0.3904]], "relaxed_in": "r²SCAN", "before_relaxation": {"source": "a calculated one from the Open Quantum Materials Database", "space_group": "I-4m2", "cell": {"a": 4.279, "c": 10.271}, "sites": [["Yb", "2a", 0, 0, 0], ["Ag", "2c", 0, 0.5, 0.25], ["Au", "2d", 0, 0.5, 0.75], ["Si", "4e", 0, 0, 0.389]]}}, "notes_on_the_results": {"notes": ["No lower state came from starting with parallel or opposed spins.", "Spin–orbit coupling's change in the states at the Fermi level is so large that it may come from a sharp peak in the density of states, and is then unreliable."]}, "run_times": {"relaxation_and_ground_state": ["The learned potential PET-MAD, first guess at the structure, which DFT may not use (5 atoms): 12 s on 4 vCPUs (Intel Xeon).", "Our DFT code, r²SCAN single point, 10 runs: from 9 s (5 atoms, 576 k-points, light settings) to 29 s (10 atoms, 200 k-points, spin-polarised, light settings) on 4 vCPUs (Intel Xeon), summing to 2.9 min.", "Our DFT code, r²SCAN single point (10 atoms, 288 k-points, spin-polarised, light settings): 26 s on 16 vCPUs (Intel Xeon).", "Our DFT code, r²SCAN relaxation (5 atoms, 400 k-points, 6 steps): 17 s on 4 vCPUs (Intel Xeon).", "Our DFT code, r²SCAN single point with band energies (5 atoms, 512 k-points, bands at 210 k-points): 30 s on 4 vCPUs (Intel Xeon).", "Our DFT code, r²SCAN single point with density of states (5 atoms, 243 k-points, 1,944-point k-mesh for the density of states): 26 s on 4 vCPUs (Intel Xeon).", "Our DFT code, r²SCAN+SOC single point with density of states (5 atoms, 243 k-points, 1,944-point k-mesh for the density of states): 23 s on 16 vCPUs (Intel Xeon).", "Together these used 30 vCPU-minutes."]}}